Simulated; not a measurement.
{"material": "monolayer arsenene on Ni(100)", "family": "contacts to monolayer semiconductors", "design": {"channel": "arsenene", "contact": "Ni", "face": "(100)"}, "system": "monolayer arsenene on Ni(100)", "channel": "arsenene", "contact": "Ni", "contact_structure": "fcc", "contact_face": "(100)", "method": "One unstrained sheet on a slab of the contact, relaxed in r²SCAN+rVV10 by our DFT code, with 0.1 eV of Gaussian smearing, from a structure that the learned potential PET-MAD had chosen and relaxed. The free sheet's HSE06 band edges, with spin–orbit shifts from r²SCAN in VASP, are placed by the electrostatic potential at the sheet's innermost atoms. The values are the cells' weighted mean.", "check_against_measurements": {"summary": "Against published spectra of 18 monolayers on clean conductors (such as those of Bruix et al.), hole barriers were 0.20 eV off (root mean square, and 0.64 at worst), and the change from one channel to another 0.13 eV off, while three monolayer transistors' electron barriers (Xing et al. and Liu et al.) were 0.16 to 0.63 eV under the calculated ones. The change from one contact to another is much less sure: in those spectra it was 0.23 eV off, no better than predicting no change (0.20), and in devices, mostly of thicker flakes that were calculated as one sheet, it was 0.34 eV off against 0.42, a gain that rests on one laboratory's series, with only 5 of 14 large calculated changes measured at half their size or more. One more measured contact gave no result, as its relaxation didn't settle. A later comparison, with one spectrum each of MoSSe, WSSe, PtTe₂, phosphorene, arsenene and PbI₂ (such as that of Sakano et al.), was worse: their hole barriers were 0.38 eV off (0.73 for phosphorene), and a change of channel 0.41 eV, against 0.73 for predicting none. Beyond those, only the dichalcogenides of Mo and W, PtSe₂, InSe and GaSe were compared. The other properties, the metallic compounds and most of the other contacts weren't.", "properties": {"electron barrier": {"bar": "missed, with an error of 0.23 eV in a change of contact in spectra, against 0.20 for predicting no change, though it met the bar in devices and, over all the spectra, for a change of channel", "least_change_taken_as_resolved": "0.45 eV"}, "hole barrier": {"bar": "missed, with an error of 0.23 eV in a change of contact in spectra, against 0.20 for predicting no change, though it met the bar in devices and, over all the spectra, for a change of channel", "least_change_taken_as_resolved": "0.45 eV"}}, "failed": {"a barrier's change between two contacts, against spectra": "an error in a change of 0.23 eV, against a bar of 0.40 and 0.20 for predicting no change, though it beat that against devices"}}, "limits": "This is an ideal, clean and static contact to an undoped sheet, unlike a metal that is evaporated straight onto one. The free sheet's edges are moved rigidly, which leaves out the contact's screening of the gap and the mixing of their states. Barriers read from transistors can be far lower. Only pure Fe, Co and Ni have spin, and no charge density wave is looked for, though a contact's free top layer can relax into one. The sheet can shift one thin slab's work function by up to about 0.3 eV.", "caution": "Some of these results are doubtful; see the notes after them.", "definitions": "The electron barrier is the sheet's conduction edge less the Fermi level, and the hole barrier the Fermi level less its valence edge. The spacing is between the two facing planes of atoms. The work of separation parts the two without letting either relax.", "free_sheet": {"structure": "buckled honeycomb", "lattice_A": [3.559, 3.559], "ionisation_energy_eV": 5.683, "electron_affinity_eV": 3.578}, "values": {"electron_barrier_eV": 0.924, "hole_barrier_eV": 1.181, "work_function_of_slab_underside_eV": 5.039, "vacuum_level_change_on_adding_sheet_eV": -0.411, "rigid_work_of_separation_J_per_m2": 2.106, "spacing_between_outer_planes_A": 2.011}, "cells": [{"contact_thickness": "5 planes", "contact_strains": [0.0269, -0.0118], "area_A2": 54.86, "weight": 0.5, "values": {"electron_barrier_eV": 0.93, "hole_barrier_eV": 1.175, "work_function_of_slab_underside_eV": 5.048, "vacuum_level_change_on_adding_sheet_eV": -0.415, "rigid_work_of_separation_J_per_m2": 2.096, "spacing_between_outer_planes_A": 2.017}, "largest_force_eV_per_A": 0.027, "structure_from_learned_potential": {"cell_A": [[3.559, 0.0, 0.0], [-1.78, 15.413, 0.0], [0.0, 0.0, 24.423]], "symbols": ["As", "As", "As", "As", "As", "As", "As", "As", "As", "As", "Ni", "Ni", "Ni", "Ni", "Ni", "Ni", "Ni", "Ni", "Ni", "Ni", "Ni", "Ni", "Ni", "Ni", "Ni", "Ni", "Ni", "Ni", "Ni", "Ni", "Ni", "Ni", "Ni", "Ni", "Ni", "Ni", "Ni", "Ni", "Ni", "Ni", "Ni", "Ni", "Ni", "Ni", "Ni", "Ni", "Ni", "Ni", "Ni", "Ni", "Ni", "Ni", "Ni", "Ni", "Ni"], "positions_A": [[1.769, 14.809, 15.955], [3.547, 15.75, 17.423], [3.554, 17.721, 15.891], [5.332, 18.904, 17.118], [1.776, 20.897, 15.564], [3.552, 21.87, 17.161], [3.557, 23.97, 15.885], [5.335, 25.121, 17.13], [1.778, 27.227, 15.503], [3.556, 28.059, 17.095], [1.783, 1.725, 13.767], [0.002, -0.02, 13.799], [1.78, 5.155, 13.822], [0.002, 3.45, 13.829], [1.782, 8.554, 13.701], [0.001, 6.874, 13.717], [1.781, 11.967, 13.799], [0.003, 10.242, 13.776], [0.003, 13.678, 13.796], [0.001, 1.712, 12.094], [1.78, 0.002, 12.09], [0.0, 5.121, 12.08], [1.78, 3.437, 12.087], [0.001, 8.569, 12.047], [1.78, 6.834, 12.049], [0.001, 11.988, 12.076], [1.781, 10.282, 12.06], [1.781, 13.695, 12.084], [1.78, 1.712, 10.362], [3.559, 0.0, 10.362], [1.78, 5.138, 10.362], [0.0, 3.425, 10.362], [1.78, 8.563, 10.362], [0.0, 6.85, 10.362], [1.78, 11.988, 10.362], [0.0, 10.275, 10.362], [0.0, 13.7, 10.362], [0.0, 1.712, 8.65], [0.0, 15.413, 8.65], [0.0, 5.138, 8.65], [1.78, 3.425, 8.65], [0.0, 8.563, 8.65], [1.78, 6.85, 8.65], [0.0, 11.988, 8.65], [1.78, 10.275, 8.65], [1.78, 13.7, 8.65], [1.78, 1.712, 7.0], [0.0, 0.0, 7.0], [1.78, 5.138, 7.0], [0.0, 3.425, 7.0], [1.78, 8.563, 7.0], [0.0, 6.85, 7.0], [1.78, 11.988, 7.0], [0.0, 10.275, 7.0], [0.0, 13.7, 7.0]]}, "structure_after_dft": {"cell_A": [[3.559, 0.0, 0.0], [-1.78, 15.413, 0.0], [0.0, 0.0, 24.423]], "symbols": ["As", "As", "As", "As", "As", "As", "As", "As", "As", "As", "Ni", "Ni", "Ni", "Ni", "Ni", "Ni", "Ni", "Ni", "Ni", "Ni", "Ni", "Ni", "Ni", "Ni", "Ni", "Ni", "Ni", "Ni", "Ni", "Ni", "Ni", "Ni", "Ni", "Ni", "Ni", "Ni", "Ni", "Ni", "Ni", "Ni", "Ni", "Ni", "Ni", "Ni", "Ni", "Ni", "Ni", "Ni", "Ni", "Ni", "Ni", "Ni", "Ni", "Ni", "Ni"], "positions_A": [[1.776, 14.776, 16.008], [3.556, 15.717, 17.462], [3.556, 17.7, 15.983], [5.335, 18.877, 17.205], [1.778, 20.831, 15.577], [3.558, 21.794, 17.161], [3.556, 23.935, 15.964], [5.336, 25.097, 17.18], [1.777, 27.199, 15.533], [3.557, 28.02, 17.135], [1.779, 1.721, 13.807], [-0.001, -0.007, 13.821], [1.779, 5.171, 13.822], [-0.0, 3.442, 13.832], [1.779, 8.552, 13.742], [-0.001, 6.885, 13.734], [1.779, 11.962, 13.806], [-0.0, 10.232, 13.771], [-0.0, 13.691, 13.827], [-0.0, 1.715, 12.113], [1.779, 0.001, 12.113], [-0.0, 5.13, 12.094], [1.779, 3.428, 12.107], [-0.0, 8.568, 12.06], [1.779, 6.849, 12.064], [-0.0, 11.988, 12.095], [1.779, 10.272, 12.072], [1.78, 13.705, 12.106], [1.78, 1.712, 10.37], [3.559, 0.0, 10.37], [1.78, 5.138, 10.37], [0.0, 3.425, 10.37], [1.78, 8.563, 10.37], [0.0, 6.85, 10.37], [1.78, 11.988, 10.37], [0.0, 10.275, 10.37], [0.0, 13.7, 10.37], [0.0, 1.712, 8.624], [0.0, 15.413, 8.624], [0.0, 5.138, 8.624], [1.78, 3.425, 8.624], [0.0, 8.563, 8.624], [1.78, 6.85, 8.624], [0.0, 11.988, 8.624], [1.78, 10.275, 8.624], [1.78, 13.7, 8.624], [1.78, 1.712, 6.966], [0.0, 0.0, 6.966], [1.78, 5.138, 6.966], [0.0, 3.425, 6.966], [1.78, 8.563, 6.966], [0.0, 6.85, 6.966], [1.78, 11.988, 6.966], [0.0, 10.275, 6.966], [0.0, 13.7, 6.966]]}}, {"contact_thickness": "6 planes", "contact_strains": [0.0269, -0.0118], "area_A2": 54.86, "weight": 0.5, "values": {"electron_barrier_eV": 0.919, "hole_barrier_eV": 1.186, "work_function_of_slab_underside_eV": 5.03, "vacuum_level_change_on_adding_sheet_eV": -0.406, "rigid_work_of_separation_J_per_m2": 2.115, "spacing_between_outer_planes_A": 2.005}, "largest_force_eV_per_A": 0.013, "structure_from_learned_potential": {"cell_A": [[3.559, 0.0, 0.0], [-1.78, 15.413, 0.0], [0.0, 0.0, 26.136]], "symbols": ["As", "As", "As", "As", "As", "As", "As", "As", "As", "As", "Ni", "Ni", "Ni", "Ni", "Ni", "Ni", "Ni", "Ni", "Ni", "Ni", "Ni", "Ni", "Ni", "Ni", "Ni", "Ni", "Ni", "Ni", "Ni", "Ni", "Ni", "Ni", "Ni", "Ni", "Ni", "Ni", "Ni", "Ni", "Ni", "Ni", "Ni", "Ni", "Ni", "Ni", "Ni", "Ni", "Ni", "Ni", "Ni", "Ni", "Ni", "Ni", "Ni", "Ni", "Ni", "Ni", "Ni", "Ni", "Ni", "Ni", "Ni", "Ni", "Ni", "Ni"], "positions_A": [[1.768, 5.74, 17.602], [3.546, 6.919, 18.83], [3.548, 8.912, 17.276], [5.323, 9.886, 18.872], [1.774, 11.986, 17.595], [3.553, 13.143, 18.836], [3.559, 15.245, 17.211], [5.337, 16.074, 18.806], [1.764, 18.239, 17.67], [3.542, 19.183, 19.136], [1.783, 1.69, 15.507], [0.001, -0.021, 15.508], [1.782, 5.147, 15.476], [0.001, 3.404, 15.51], [1.778, 8.58, 15.531], [0.002, 6.873, 15.531], [1.781, 11.98, 15.409], [0.0, 10.3, 15.428], [0.003, 13.667, 15.486], [0.001, 1.707, 13.794], [1.781, 0.001, 13.786], [0.0, 5.135, 13.802], [1.78, 3.426, 13.8], [0.0, 8.548, 13.789], [1.78, 6.862, 13.795], [0.0, 11.995, 13.755], [1.78, 10.259, 13.758], [1.781, 13.708, 13.769], [1.78, 1.712, 12.071], [3.559, 0.0, 12.071], [1.78, 5.138, 12.071], [0.0, 3.425, 12.071], [1.78, 8.563, 12.071], [0.0, 6.85, 12.071], [1.78, 11.988, 12.071], [0.0, 10.275, 12.071], [0.0, 13.7, 12.071], [0.0, 1.712, 10.36], [0.0, 15.413, 10.36], [0.0, 5.138, 10.36], [1.78, 3.425, 10.36], [0.0, 8.563, 10.36], [1.78, 6.85, 10.36], [0.0, 11.988, 10.36], [1.78, 10.275, 10.36], [1.78, 13.7, 10.36], [1.78, 1.712, 8.65], [0.0, 0.0, 8.65], [1.78, 5.138, 8.65], [0.0, 3.425, 8.65], [1.78, 8.563, 8.65], [0.0, 6.85, 8.65], [1.78, 11.988, 8.65], [0.0, 10.275, 8.65], [0.0, 13.7, 8.65], [0.0, 1.712, 7.0], [1.78, 0.0, 7.0], [0.0, 5.138, 7.0], [1.78, 3.425, 7.0], [0.0, 8.563, 7.0], [1.78, 6.85, 7.0], [0.0, 11.988, 7.0], [1.78, 10.275, 7.0], [1.78, 13.7, 7.0]]}, "structure_after_dft": {"cell_A": [[3.559, 0.0, 0.0], [-1.78, 15.413, 0.0], [0.0, 0.0, 26.136]], "symbols": ["As", "As", "As", "As", "As", "As", "As", "As", "As", "As", "Ni", "Ni", "Ni", "Ni", "Ni", "Ni", "Ni", "Ni", "Ni", "Ni", "Ni", "Ni", "Ni", "Ni", "Ni", "Ni", "Ni", "Ni", "Ni", "Ni", "Ni", "Ni", "Ni", "Ni", "Ni", "Ni", "Ni", "Ni", "Ni", "Ni", "Ni", "Ni", "Ni", "Ni", "Ni", "Ni", "Ni", "Ni", "Ni", "Ni", "Ni", "Ni", "Ni", "Ni", "Ni", "Ni", "Ni", "Ni", "Ni", "Ni", "Ni", "Ni", "Ni", "Ni"], "positions_A": [[1.775, 5.702, 17.688], [3.555, 6.882, 18.901], [3.558, 8.832, 17.264], [5.337, 9.797, 18.85], [1.776, 11.94, 17.664], [3.556, 13.102, 18.871], [3.557, 15.226, 17.215], [5.336, 16.022, 18.827], [1.775, 18.197, 17.715], [3.554, 19.135, 19.169], [1.779, 1.698, 15.537], [-0.001, -0.022, 15.51], [1.779, 5.147, 15.516], [-0.001, 3.417, 15.532], [1.779, 8.596, 15.529], [-0.0, 6.874, 15.543], [1.779, 11.978, 15.447], [-0.001, 10.31, 15.44], [-0.0, 13.656, 15.486], [-0.0, 1.719, 13.812], [1.779, 0.001, 13.801], [-0.0, 5.137, 13.822], [1.779, 3.428, 13.822], [-0.0, 8.556, 13.8], [1.779, 6.852, 13.814], [-0.0, 11.993, 13.769], [1.779, 10.275, 13.77], [1.779, 13.696, 13.78], [1.78, 1.712, 12.085], [3.559, 0.0, 12.085], [1.78, 5.138, 12.085], [0.0, 3.425, 12.085], [1.78, 8.563, 12.085], [0.0, 6.85, 12.085], [1.78, 11.988, 12.085], [0.0, 10.275, 12.085], [0.0, 13.7, 12.085], [0.0, 1.712, 10.362], [0.0, 15.413, 10.362], [0.0, 5.138, 10.362], [1.78, 3.425, 10.362], [0.0, 8.563, 10.362], [1.78, 6.85, 10.362], [0.0, 11.988, 10.362], [1.78, 10.275, 10.362], [1.78, 13.7, 10.362], [1.78, 1.712, 8.623], [0.0, 0.0, 8.623], [1.78, 5.138, 8.623], [0.0, 3.425, 8.623], [1.78, 8.563, 8.623], [0.0, 6.85, 8.623], [1.78, 11.988, 8.623], [0.0, 10.275, 8.623], [0.0, 13.7, 8.623], [0.0, 1.712, 6.969], [1.78, 0.0, 6.969], [0.0, 5.138, 6.969], [1.78, 3.425, 6.969], [0.0, 8.563, 6.969], [1.78, 6.85, 6.969], [0.0, 11.988, 6.969], [1.78, 10.275, 6.969], [1.78, 13.7, 6.969]]}}], "notes_on_the_results": {"notes": ["the sheet is bound by over 2 J/m², so mixed states probably fill its gap, and the barriers only say where the free sheet's edges would lie"]}, "run_times": ["starting structure from the learned potential PET-MAD, 2 runs (55 to 64 atoms): 47 to 59 s each on 16 vCPUs (AMD EPYC).", "r²SCAN+rVV10 relaxation in our DFT code, 2 runs (55 to 64 atoms): 680 to 839 s each on 60 vCPUs (AMD EPYC, Intel Xeon).", "r²SCAN+rVV10 single point in our DFT code, 2 runs (55 to 64 atoms): 953 to 1,059 s each on 60 vCPUs (AMD EPYC, Intel Xeon).", "r²SCAN+rVV10 single points on the whole and its two parts in our DFT code, 2 runs (55 to 64 atoms): 460 to 625 s each on 60 vCPUs (AMD EPYC)."]}